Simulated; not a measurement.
{"subject": "Diffusion of one Sb adatom on bare C54-TiSi₂(001)", "series": ["Adatoms on bare C54-TiSi₂(001), in which the adatom changes", "Sb adatoms on bare faces of compounds and semiconductors, in which the substrate changes"], "substrate": "The cell has Ti₃₂Si₆₄ and one adatom, in 12.55 × 12.62 Å at 98°, and is 22.0 Å high. The slab was cut from the bulk crystal, with 4 atomic layers. The lowest 2 are held at the bulk's places. Its lattice constants are r²SCAN+rVV10's. This four-layer slab takes a slight (2×1) distortion, which is calculated and not a measured one. This clean face is only metastable. The clean slab was relaxed in each semilocal method, also from one random shake, which found nothing lower by over 0.02 eV.", "method": {"r²SCAN+rVV10": "Plane-wave PAW in the DFT code, with a cutoff of 450 eV (the middle of a smooth one), 3 × 3 k-points centred on Γ, Gaussian smearing of 0.15 eV extrapolated to zero, and a dipole correction. Sites and saddles were run without spin, unless a test of each found a lower magnetic state. Each site and saddle is converged to 0.03 eV/Å on DFT's own forces, and each saddle's DFT curvature along its path is negative or nearly zero, unless a doubt says otherwise. Forces had an SCF tolerance of 1e-6 eV an atom, which is looser than the default. Each energy had the default, and the program's search for lower electronic states.", "rev-vdW-DF2": "Converged in the same way in the same cell, with a cutoff of 420 eV. Its points began at r²SCAN+rVV10's, and it had no search of its own for other sites or paths.", "RPBE": "Converged in the same way in the same cell, with a cutoff of 420 eV. Its points began at r²SCAN+rVV10's, and it had no search of its own for other sites or paths.", "search": "The learned potential PET-MAD-S v1.6.0, corrected to this case's 35 r²SCAN+rVV10 points, proposed the structures. From 14 unlike places it found 6 sites and traced 10 paths between sites. Exchange with the surface's atoms isn't covered. Every energy here is DFT's, but which sites a saddle joins, and the stability of each point in other directions, rest on that corrected potential.", "left_out": "The energies have no zero-point or thermal part, and no spin–orbit coupling. The cell is neutral, and the surface has no defects but those named."}, "known_errors": ["Against 87 measured barriers on flat faces, mostly of metals, r²SCAN+rVV10's median error is 26% (0.08 eV), more often too high than too low, which misses our mark of 20%. Between cases that share an adatom or a substrate and differ by over 0.1 eV, it has the right order in 169 of 186 pairs, with a mean error of 47% of the mean difference. The measurements have errors too, and those of different laboratories sometimes differ severalfold. Only 9 of them aren't on metals (Ge(001), Si(001), TiO2(110), graphene), and there the median error is 31% (0.09 eV), or 26% in PBEsol.", "Against 26 measured adsorption energies of metal atoms, nearly all on metals, r²SCAN+rVV10's median error is 26% (0.53 eV; always guessing the measured median gives 15%), and it binds too strongly in 21. That misses our mark of 10%.", "A harder search from other starts, begun on another potential, was made for 19 random cases of this sort (4 slower ones, on the less symmetric faces above all, had not ended, and may do worse). It changed 1 of 18 barriers by over 0.03 eV (+0.12 eV), and 3 more had a value in only one of the searches. Rearranged structures are only met by chance, and it met one over 0.1 eV below the usual search's lowest in 4 of those cases. In one its lowest site was 0.1 eV (3%) lower.", "Thicker or wider slabs of this sort weren't tried with an adatom."], "meanings": "An adsorption energy is from the clean slab and the free atom, and is negative where the atom binds. A barrier for hopping is the highest saddle on the lowest route that was found from the adatom's lowest site to a copy of it, less that site's energy. A structure counts as rearranged, and not as a site, if an atom of the slab has left its place, or if the adatom lies over 2 Å below where it would touch the slab from above (by covalent radii).", "energies_eV": {"barrier for hopping, in the easiest direction": {"r²SCAN+rVV10": 1.038, "rev-vdW-DF2": 0.867, "RPBE": 0.853}, "barrier for hopping, in any other direction": {"r²SCAN+rVV10": 1.207, "rev-vdW-DF2": 0.948, "RPBE": 0.937}, "adsorption energy": {"r²SCAN+rVV10": -4.183, "rev-vdW-DF2": -4.11, "RPBE": -3.417}}, "agreement_between_methods": ["The barrier for hopping spans 0.185 eV among these 3 methods, or 20% of their mean size.", "The adsorption energy spans 0.766 eV among these 3 methods, or 20% of their mean size.", "They agree on the sign of each energy that more than one of them gives."], "rates_per_second": {"about": "At 25, 100, 250 and 400 °C, for crossing one copy of that saddle from the site that its barrier counts from, by transition-state theory with no tunnelling or recrossing. Every method takes r²SCAN+rVV10's prefactors, which treat the adatom alone, on a held slab, as a quantum harmonic oscillator. The prefactors haven't been checked against measurements, and an error of 0.1 eV in a barrier changes a rate 49-fold at 25 °C and 5.6-fold at 400 °C.", "hopping, in the easiest direction": {"prefactor": "2.6e12, 2.6e12, 2.6e12, 2.6e12 (from vibrations of 1.9, 3.7 and 4.7 THz at the site, and 2.8 and 4.7 THz across the saddle)", "r²SCAN+rVV10": "7.4e-6, 2.5e-2, 2.6e2, 4.4e4", "rev-vdW-DF2": "5.7e-3, 5.0e0, 1.1e4, 8.3e5", "RPBE": "9.9e-3, 7.8e0, 1.6e4, 1.1e6", "fastest_over_slowest": "1.3e3, 3.2e2, 61, 24"}, "hopping, in any other direction": {"prefactor": "2.5e12, 2.5e12, 2.5e12, 2.5e12 (from vibrations of 1.9, 3.7 and 4.7 THz at the site, and 2.9 and 4.7 THz across the saddle)", "r²SCAN+rVV10": "9.9e-9, 1.2e-4, 5.9e0, 2.3e3", "rev-vdW-DF2": "2.4e-4, 3.9e-1, 1.8e3, 2.0e5", "RPBE": "3.6e-4, 5.5e-1, 2.3e3, 2.4e5", "fastest_over_slowest": "3.7e4, 4.4e3, 4.0e2, 1.1e2"}}, "routes_in_r²SCAN+rVV10": {"barrier for hopping, in the easiest direction": "On the corrected potential the route has 2 moves, of 2.4 and 2.4 Å, and advances by (-3.6, 3.1) Å.", "barrier for hopping, in any other direction": "On the corrected potential the route has 8 moves, of 2.4, 2.3, 0.1, 2.4, 2.4, 0.1, 2.3 and 2.4 Å, and advances by (-1.8, -9.4) Å. A move of under 0.3 Å is the surface's own rearrangement, such as a dimer's flip."}, "sites_and_saddles_in_r²SCAN+rVV10": {"lowest site": {"nearest_neighbours_A": "2 Si at 2.55, 2 Ti at 3.07", "height_over_the_clean_slab's_outermost_atom_A": 1.92, "most_displaced_atom_of_the_slab": "Si, by 0.31 Å", "adatom's_Bader_charge_e": -0.47, "adatom's_Hirshfeld_moment_muB": 0.0, "change_in_the_work_function_eV": 0.13, "atoms_around_the_adatom_A": "Sb 0.00 0.00 0.00; Si -1.67 0.32 -1.90; Si 1.67 -0.32 -1.90; Ti -0.50 -2.31 -1.96; Ti 0.50 2.31 -1.96; Si -3.24 -1.66 -2.00; Si 3.24 1.66 -2.00; Si -2.43 2.80 -1.98; Si 2.43 -2.81 -1.98"}, "saddle of the hop in the easiest direction": {"energy_over_the_lowest_site_eV": 1.038, "nearest_neighbours_A": "1 Si at 2.52, 1 Ti at 2.76", "height_over_the_clean_slab's_outermost_atom_A": 2.07, "most_displaced_atom_of_the_slab": "Si, by 0.33 Å", "adatom's_Bader_charge_e": -0.39, "adatom's_Hirshfeld_moment_muB": 0.0, "change_in_the_work_function_eV": 0.22, "adatom's_rough_share_of_the_motion_along_the_path": 0.85, "atoms_around_the_adatom_A": "Sb 0.00 0.00 0.00; Si 0.96 0.95 -2.13; Ti -1.22 -1.25 -2.14; Si 1.49 -1.66 -1.96; Si -2.14 1.57 -1.93; Ti -0.14 3.44 -2.11; Ti 3.53 0.29 -2.17"}, "saddle of the hop in another direction": {"energy_over_the_lowest_site_eV": 1.207, "nearest_neighbours_A": "1 Si at 2.50, 1 Ti at 2.74", "height_over_the_clean_slab's_outermost_atom_A": 2.05, "most_displaced_atom_of_the_slab": "Si, by 0.47 Å", "adatom's_Bader_charge_e": -0.41, "adatom's_Hirshfeld_moment_muB": 0.0, "change_in_the_work_function_eV": 0.25, "adatom's_rough_share_of_the_motion_along_the_path": 0.86, "atoms_around_the_adatom_A": "Sb 0.00 0.00 0.00; Si -1.35 0.25 -2.09; Ti 1.69 -0.32 -2.13; Si -0.05 -2.38 -2.04; Si 0.62 2.76 -1.73; Ti -2.84 -1.95 -2.09; Ti -2.02 2.88 -2.11"}, "other site 1": {"energy_over_the_lowest_site_eV": 0.495, "nearest_neighbours_A": "2 Si at 2.58, 1 Ti at 3.14, 1 Ti at 3.15", "height_over_the_clean_slab's_outermost_atom_A": 2.12, "most_displaced_atom_of_the_slab": "Si, by 0.25 Å", "adatom's_Bader_charge_e": -0.5, "adatom's_Hirshfeld_moment_muB": 0.0, "change_in_the_work_function_eV": 0.22, "atoms_around_the_adatom_A": "Sb 0.00 0.00 0.00; Si 0.48 -1.42 -2.10; Si -0.49 1.42 -2.10; Ti 2.22 0.73 -2.11; Ti -2.22 -0.73 -2.11; Si 1.37 3.22 -2.22; Si -1.37 -3.22 -2.22"}}, "clean_surface": {"work_function_eV": {"r²SCAN+rVV10": 3.84, "rev-vdW-DF2": 4.03, "RPBE": 3.66}, "top_layer's_d_band_centre_from_the_Fermi_level_eV": {"r²SCAN+rVV10": {"Ti": 1.0}}}, "free_atom": {"moment_muB": {"r²SCAN+rVV10": 3.0, "rev-vdW-DF2": 3.0, "RPBE": 3.0}}, "run_times": ["r²SCAN+rVV10 relaxation of a clean slab (96 atoms): 609 s on 16 vCPUs (AMD EPYC).", "search for sites and paths on the learned potential PET-MAD-S v1.6.0 (97 atoms): 429 s on 8 vCPUs (AMD EPYC).", "r²SCAN+rVV10 single points that steer the search in the DFT code, 4 runs (97 atoms): 17 to 35 s each on one H100.", "search for sites and paths on the learned potential PET-MAD-S v1.6.0, corrected to the DFT points so far, 3 runs (97 atoms): 265 to 501 s each on 8 vCPUs (AMD EPYC, Intel Xeon).", "r²SCAN+rVV10 points that settle a minimum, and its search for lower states, in the DFT code, 2 runs (97 atoms): 51 to 55 s each on one H100.", "r²SCAN+rVV10 points that settle a saddle, and its search for lower states, in the DFT code, 4 runs (97 atoms): 27 to 77 s each on one H100.", "r²SCAN+rVV10 single point of a clean slab, with the search for lower states, in the DFT code (96 atoms): 622 s on 16 vCPUs (AMD EPYC).", "r²SCAN+rVV10 states of a free atom in the DFT code (1 atoms): 40 s on 8 vCPUs (AMD EPYC).", "r²SCAN+rVV10 single points for the adatom's vibrations in the DFT code, 3 runs (97 atoms): 23 to 26 s each on one H100.", "rev-vdW-DF2 relaxation of a clean slab, 2 runs (96 atoms): 63 to 347 s each on 16 vCPUs (AMD EPYC).", "rev-vdW-DF2 single point of a clean slab, with the search for lower states, in the DFT code (96 atoms): 359 s on 16 vCPUs (AMD EPYC).", "rev-vdW-DF2 states of a free atom in the DFT code (1 atoms): 35 s on 8 vCPUs (Intel Xeon).", "rev-vdW-DF2 points that settle a minimum, and its search for lower states, in the DFT code (97 atoms): 44 s on one H100.", "rev-vdW-DF2 points that settle a saddle, and its search for lower states, in the DFT code, 3 runs (97 atoms): 48 to 63 s each on one H100.", "RPBE relaxation of a clean slab, 2 runs (96 atoms): 68 to 355 s each on 16 vCPUs (AMD EPYC).", "RPBE single point of a clean slab, with the search for lower states, in the DFT code (96 atoms): 402 s on 16 vCPUs (AMD EPYC).", "RPBE states of a free atom in the DFT code (1 atoms): 14 s on 8 vCPUs (AMD EPYC).", "RPBE points that settle a minimum, and its search for lower states, in the DFT code (97 atoms): 37 s on one H100.", "RPBE points that settle a saddle, and its search for lower states, in the DFT code, 3 runs (97 atoms): 40 to 54 s each on one H100."]}